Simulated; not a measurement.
{"step": "Ru(Me-amd)2* + O* → Ru(CH3NC(CH3)NCH2)(Me-amd)* + OH*", "abbreviations": {"Me-amd": "N,N'-dimethylacetamidinate, C4H9N2"}, "face": "Ru(10-11)", "about": "Part of a network of reactions for the thermal atomic layer deposition of Ru on itself. The slab was cut from the crystal at rev-vdW-DF2's lattice (a = 2.711, c = 4.276 Å), and is 6.5 Å thick, with its lowest 50% of atoms held. In rev-vdW-DF2 its surface energy is 10% above that of the lowest face that was tried, (0001). In rev-vdW-DF2's tests of this slab with Cl, CO and an adatom, a finer k-mesh than the energies' moved an energy of adsorption by up to 0.02 eV (1.0%), a wider cell (where the site was the same) by 0.008 eV (0.4%), and more held layers by 0.09 eV (4.8%), where the percentages are of those energies' mean size.", "method": "Plane-wave PAW DFT in our DFT code. rev-vdW-DF2 made the structures and vibrations, from starts that learned potentials proposed, and r²SCAN+rVV10, optB88-vdW and RPBE are single points on those structures. optB88-vdW is close kin to rev-vdW-DF2, so their agreement shows little, and RPBE has no dispersion, so it binds large fragments too weakly. A star marks what is adsorbed. Each fragment is alone in its cell on a clean face, where a film that grows is crowded and rough. Energies are electronic, with no zero-point energy unless they say so. The slab is Ru96, with its lowest 48 atoms held, in a cell of 1.59 nm² by 25 Å, with a dipole correction. Its k-mesh is 2×2 shifted for structures and 2×2 shifted for energies, which are extrapolated from a Gaussian smearing of 0.2 eV. Each energy had a search for lower electronic states. rev-vdW-DF2's also tested for a magnet, and the other methods have spin only where it found one. Wavenumbers are with the slab held still, so by the reduced mass the stretch of a bond to one of its atoms is too low, by up to about half where that atom is much the lighter. Reactants and products are each at their lowest found, and apart, from runs that aren't among those timed here. Atoms count as bonded within 1.22 times the sum of their covalent radii plus 0.1 Å, and hollows of different stacking aren't told apart.", "search": "The learned potential PET-MAD began 18 scans and 40 guesses with the bonds half made, and refined the lowest, which it also tried at 24 other places. Another learned potential climbed from 32 copies of the lowest tops. DFT tried 2 of the lowest paths, and a lower one may exist. Moves between sites and conformers are taken to be faster than the step. One calculator jumped between all these structures, which is the likely cause of any warning on its trajectory's energy.", "known_errors": ["Against 15 barriers of small molecules on Ru, Rh, Ir and NiAl, derived from measurements (three are those of functionals that match molecular beams, one of them RPBE), the mean absolute error was 0.41 eV (46% of the mean size) in rev-vdW-DF2, 0.50 (55%) in r²SCAN+rVV10, 0.35 (39%) in optB88-vdW and 0.16 (18%) in RPBE. On average rev-vdW-DF2 put the 7 from the gas 0.56 eV (77%) too low, the 5 splittings on the surface 0.29 eV (31%) too low and the 3 recombinations 0.28 eV (22%) too high. In rev-vdW-DF2, 29 differences between them of over 0.2 eV (0.87 on average) were 58% off, and 86% had the right sign. So rev-vdW-DF2 missed our pass mark (0.2 eV and 25%, with differences under 50% off and 85% right in sign). RPBE met it. Trends between faces are barely tested. No measured case had a halogen, a precursor or a large ligand, or was on Mo or a silicide.", "In all 26 whole reactions that were checked against tabulated enthalpies (of metal halides, carbonyls and RuO₄), all four methods put the way from the gaseous precursor to the film too far uphill, by a mean 1.6 to 1.9 eV a molecule (47% to 57% of the mean size). Their spread doesn't show this error, and how it's shared among the steps is unknown.", "A random 162 steps were searched again on PET-MAD alone, about three times as hard and from another seed. In rev-vdW-DF2 its top was over 0.1 eV lower (about 14% of a typical barrier) in 24, and that much higher in 11. Only 10 of the lower ones were converged saddles that lead to the products, and those were at most 0.5 eV lower.", "As a test of the program alone, VASP made r²SCAN+rVV10 single points on the same structures for 1099 steps of smaller fragments without spin. Its barriers differed from our DFT code's by a mean 0.004 eV (0.6% of their mean size), and by at most 0.03."], "outcome": "The top is a saddle that was converged on DFT's forces, with a negative curvature along its mode. DFT relaxations from its two sides gave the structures before and after it. Those could stop at 0.05 eV/Å, so either may be a shelf and no true minimum.", "top_above_the_reactants_eV": {"rev-vdW-DF2": 1.21, "r²SCAN+rVV10": 1.24, "optB88-vdW": 1.25, "RPBE": 1.36, "range": "0.15 eV, 12% of their mean size (0.04 eV without RPBE)"}, "reaction_energy_eV": {"rev-vdW-DF2": 0.24, "r²SCAN+rVV10": 0.16, "optB88-vdW": 0.31, "RPBE": 0.39, "range": "0.23 eV, 84% of their mean size (0.15 eV without RPBE)", "signs": "agree"}, "rates": {"about": "By transition-state theory, at kT/h over the highest in free energy of the top and the two sides, with no tunnelling, diffusion or count of equivalent paths. Where two fragments meet, a constant is per site, and is to be multiplied by both coverages. The adsorbate's atoms vibrate harmonically on a rigid slab, with imaginary modes and those under 50 cm⁻¹ raised to that, which understates the entropy of what is loosely bound.", "°C": [200, 300, 400], "forward": {"rev-vdW-DF2_zero_point_change_to_the_top_eV": -0.14, "rev-vdW-DF2_prefactor_over_the_top_at_300_°C_per_s": "3.7e+12", "log10_rate_constant_per_s": {"rev-vdW-DF2": [1.1, 3.2, 4.6], "r²SCAN+rVV10": [0.7, 2.8, 4.3], "optB88-vdW": [0.6, 2.8, 4.3], "RPBE": [-0.5, 1.8, 3.5], "range": [1.6, 1.4, 1.1], "range_without_RPBE": [0.5, 0.4, 0.3]}}, "backward": {"rev-vdW-DF2_zero_point_change_to_the_top_eV": -0.07, "rev-vdW-DF2_prefactor_over_the_top_at_300_°C_per_s": "3.1e+12", "log10_rate_constant_per_s": {"rev-vdW-DF2": [2.9, 4.6, 5.8], "r²SCAN+rVV10": [1.8, 3.6, 5.0], "optB88-vdW": [3.3, 4.9, 6.0], "RPBE": [3.0, 4.7, 5.8], "range": [1.5, 1.3, 1.0], "range_without_RPBE": [1.5, 1.3, 1.0]}}}, "in_rev-vdW-DF2": {"apart": {"Ru(Me-amd)2*": "Ru to 4 Ru; N to 1 Ru (×4); C to 1 Ru (×2)", "O*": "O to 3 Ru", "Ru(CH3NC(CH3)NCH2)(Me-amd)*": "Ru to 4 Ru; C to 1 Ru (×3); N to 1 Ru (×4)", "OH*": "O to 3 Ru"}, "along_the_path": {"before": {"eV_against_the_top_on_the_structures_mesh": -1.17, "parting_C2–H5_Å": 1.1, "forming_H5–O32_Å": 2.35, "bonded": "Ru to 4 Ru; N to 1 Ru (×4); C to 1 Ru (×2); O to 3 Ru"}, "top": {"eV_against_the_top_on_the_structures_mesh": 0.0, "parting_C2–H5_Å": 1.6, "forming_H5–O32_Å": 1.09, "bonded": "Ru to 4 Ru; N to 1 Ru (×4); C to 1 Ru (×2); O to 3 Ru"}, "after": {"eV_against_the_top_on_the_structures_mesh": -0.34, "parting_C2–H5_Å": 3.0, "forming_H5–O32_Å": 0.97, "bonded": "Ru to 4 Ru; N to 1 Ru (×4); C to 1 Ru (×2); O to 3 Ru"}}, "at_the_top": {"bonds_to_the_slab_Å": {"Ru1–Ru(s)": [2.57, 2.59, 2.81, 2.82], "N6–Ru(s)": [2.1], "C7–Ru(s)": [2.14], "N12–Ru(s)": [2.1], "N21–Ru(s)": [2.03], "C22–Ru(s)": [2.21], "N27–Ru(s)": [2.05], "O32–Ru(s)": [2.07, 2.12, 2.25]}, "own_bonds_Å": {"Ru1–N6": 2.06, "C2–N6": 1.38, "N6–C7": 1.48, "C7–C8": 1.51, "Ru1–N12": 2.08, "C7–N12": 1.48, "N12–C13": 1.46, "Ru1–N21": 2.1, "C17–N21": 1.46, "N21–C22": 1.48, "C22–C23": 1.51, "Ru1–N27": 2.1, "C22–N27": 1.48, "N27–C28": 1.46}, "bader_charge_e": -1.41, "bader_charges_e": {"Ru1": 0.7, "C2": 0.22, "N6": -1.04, "C7": 0.41, "C8": 0.01, "N12": -0.96, "C13": 0.32, "C17": 0.32, "N21": -0.96, "C22": 0.42, "C23": 0.01, "N27": -0.97, "C28": 0.33, "O32": -1.01}, "work_function_eV": {"clean": 5.2, "with_it": 3.91}, "d_band_centre_of_the_bonded_atoms_when_clean_eV": -1.38, "largest_move_of_a_slab_atom_Å": 0.14, "wavenumbers_cm-1": "623i 98 106 110 122 147 155 165 179 188 213 224 240 252 260 267 272 277 278 302 302 320 329 338 353 356 374 399 434 451 458 514 520 536 551 559 593 632 646 720 728 802 809 943 1001 1008 1014 1027 1035 1065 1071 1073 1077 1079 1112 1121 1123 1132 1136 1184 1190 1208 1338 1342 1374 1376 1381 1396 1401 1403 1409 1411 1418 1421 1428 1429 1433 1443 1641 2849 2886 2888 2891 2897 2932 2949 2955 2994 2996 3004 3010 3012 3022 3026 3030 3129", "structure_Å": "Ru1 0.00 0.00 1.78; C2 2.57 0.58 2.86; H3 2.23 1.62 2.83; H4 2.78 0.12 3.83; H5 3.95 1.04 2.22; N6 2.05 -0.23 1.86; C7 2.08 -1.71 1.96; C8 2.85 -2.30 3.11; H9 2.86 -3.40 3.04; H10 3.90 -1.97 3.07; H11 2.43 -2.02 4.10; N12 0.63 -1.98 1.87; C13 0.06 -2.98 2.77; H14 0.20 -2.68 3.83; H15 0.52 -3.97 2.61; H16 -1.01 -3.07 2.56; C17 -0.20 2.99 2.91; H18 0.87 3.16 2.77; H19 -0.39 2.66 3.95; H20 -0.72 3.95 2.73; N21 -0.67 1.98 1.96; C22 -2.12 1.69 1.90; C23 -3.01 2.43 2.89; H24 -2.96 3.51 2.71; H25 -4.05 2.12 2.74; H26 -2.72 2.23 3.94; N27 -2.08 0.22 2.02; C28 -2.98 -0.45 2.94; H29 -4.04 -0.23 2.70; H30 -2.84 -1.54 2.86; H31 -2.78 -0.14 3.98; O32 4.64 1.27 1.41; Ru(s) 1.99 0.13 -0.21; Ru(s) 0.22 -2.01 -0.18; Ru(s) -0.01 1.91 0.03; Ru(s) -1.88 -0.36 0.06; Ru(s) 2.84 -2.38 0.07; Ru(s) -2.63 2.16 -0.19; Ru(s) 3.73 2.20 -0.26; Ru(s) 6.32 1.84 0.02; Ru(s) 4.64 -0.26 0.00"}}, "notes": ["Whatever has over nine atoms other than H is in a wider cell than the rest. Each energy is taken against its own cell's clean slab."], "run_times": ["a search for a fragment's poses with the learned potential PET-MAD (127 atoms): 993 s on 16 vCPUs (AMD EPYC).", "a search for a step's saddles with the learned potential PET-MAD (128 atoms): 1,248 s on 16 vCPUs (AMD EPYC).", "rev-vdW-DF2 search for a saddle and its ends in our DFT code, with the learned potential PET-MAD choosing the steps (128 atoms): 1,796 s on 16 vCPUs (AMD EPYC).", "rev-vdW-DF2 relaxation of a slab in our DFT code (96 atoms): 107 s on 16 vCPUs (Intel Xeon).", "rev-vdW-DF2 single point on a slab in our DFT code, with a search for lower electronic states, 3 runs (96 to 128 atoms): 45 to 751 s each on 16 vCPUs (AMD EPYC, Intel Xeon).", "r²SCAN+rVV10 single point on a slab in our DFT code, with a search for lower electronic states, 2 runs (96 to 128 atoms): 284 to 422 s each on 16 vCPUs (AMD EPYC, Intel Xeon).", "optB88-vdW single point on a slab in our DFT code, with a search for lower electronic states, 2 runs (96 to 128 atoms): 58 to 84 s each on 16 vCPUs (AMD EPYC, Intel Xeon).", "RPBE single point on a slab in our DFT code, with a search for lower electronic states, 2 runs (96 to 128 atoms): 39 to 90 s each on 16 vCPUs (AMD EPYC).", "searches for saddles and their ends with a learned potential, and not DFT (128 atoms): 21 s on one shared H100.", "rev-vdW-DF2 force constants of an adsorbate by finite differences in our DFT code, 6 runs (128 atoms): 1,140 to 4,058 s each on 16 vCPUs (AMD EPYC, Intel Xeon)."]}